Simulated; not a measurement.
{"fragment": "SiHCl2", "formula": "SiHCl2", "covered_by": "Br*, 10 in the cell, or 6.5 a nm²", "face": "NbSi₂(10-12)", "about": "Part of a network of reactions for the thermal atomic layer deposition of NbSi2 on itself. The slab was cut from the crystal at rev-vdW-DF2's lattice (a = 4.810, c = 6.607 Å), and is 7.6 Å thick, with its lowest 52% of atoms held and Si outermost. In rev-vdW-DF2 it had the lowest surface energy, by only 1 to 3%, of 24 endings of 6 low-index faces that aren't polar, each in its smallest cell, at chemical potentials midway between those of the film's equilibria with its two neighbouring solids. In rev-vdW-DF2's tests of this slab with Cl, CO and an adatom, a finer k-mesh than the energies' moved an energy of adsorption by up to 0.006 eV (0.5%), a wider cell (where the site was the same) by 0.01 eV (1.0%), and more held layers by 0.03 eV (2.5%), where the percentages are of those energies' mean size.", "method": "Plane-wave PAW DFT in our DFT code. rev-vdW-DF2 made the structures and vibrations, from starts that learned potentials proposed, and r²SCAN+rVV10, optB88-vdW and RPBE are single points on those structures. optB88-vdW is close kin to rev-vdW-DF2, so their agreement shows little. RPBE has no dispersion, so it binds large fragments too weakly, to the slab and to each other. A star marks what is adsorbed. Energies are electronic, with no zero-point energy unless they say so. PET-MAD ran with D3 dispersion. The slab is Nb27Si60, with its lowest 45 atoms held, in a cell of 1.53 nm² by 25 Å, with a dipole correction. Its k-mesh is 2×2 shifted for structures and 3×3 shifted for energies, which are extrapolated from a Gaussian smearing of 0.2 eV. Each energy had a search for lower electronic states. rev-vdW-DF2's also tested for a magnet, and the other methods have spin only where it found one. In a bond or a structure the slab's atoms are marked (s) and the layer's (l), and z is from the slab's highest atom under the layer alone. Atoms count as bonded within 1.22 times the sum of their covalent radii plus 0.1 Å, and hollows of different stacking aren't told apart. Wavenumbers are with the slab held still, so by the reduced mass the stretch of a bond to one of its atoms is too low, by up to about half where that atom is much the lighter. The layer is held still too, so the stretch of a heavy atom's bond to one of its light atoms can be several times too low. The layer's copies are spectators, and whatever the equation names is added to them. Every structure has that same count, which stay whole on the slab but are arranged anew, and its energy is taken against the layer alone, as its own search arranged it, which needn't be the lowest way. What is added can squeeze the spectators into the rest of a small cell, which can cost more than on a wide face at this coverage. Only a metal atom that is added, bare or in a complex, may bond to spectators, and not if one of its ligands is their like. Any other bond to one counts as another species, and so as another step. Whether such a layer would form, or last at a process's temperature, isn't tested here.", "the_layer_alone_in_rev-vdW-DF2": {"copies_by_their_bonds": {"Br to 1 Nb and 1 Si": 6, "Br to 1 Si": 3, "Br to 1 Nb and 2 Si": 1}, "it_rebuilds_the_face": "It moves atoms of the slab by up to about 1.2 Å."}, "known_errors": ["Against 9 binding energies of H, O and small molecules on Ru, Rh and Ir, derived from measurements, the mean absolute error was 0.33 eV (29% of the mean size) in rev-vdW-DF2, 0.49 (43%) in r²SCAN+rVV10, 0.33 (29%) in optB88-vdW and 0.29 (25%) in RPBE. In rev-vdW-DF2, all of them were too strong. RPBE's error is mostly that of NH₃ and two alkanes, which it binds too weakly or not at all. In rev-vdW-DF2, 7 differences between them of over 0.2 eV (0.61 on average) were 25% off, and 100% had the right sign. So rev-vdW-DF2 missed our pass mark (0.2 eV and 25%, with differences under 50% off and 85% right in sign). Trends between faces are barely tested. No measured case had a halogen, a precursor or a large ligand, or was on Mo or a compound.", "That check is of clean faces. Among spectators only two values were checked, water's binding among O on Ru and CO's barrier to burning among O on Rh (with 0.44 of a layer, against the measured 0.5), and the mean absolute error was 0.18 eV (20% of the mean size) in rev-vdW-DF2, 0.33 (37%) in r²SCAN+rVV10, 0.18 (21%) in optB88-vdW and 0.27 (30%) in RPBE. These are too few for a pass.", "A lower arrangement may exist. A fragment that is no step's reactant has seldom had such a start.", "Of 161 random states and tops on covered faces, a search twice as long from another seed found one lower by over 0.1 eV for 29 (18%), by 1.12 eV at most, and only a higher one for 25. It found one for 1 of the 2 that had none.", "In 14 random cases with no spin in the narrower cells, VASP's r²SCAN+rVV10 gave the saddles' heights over their two ends within 0.008 eV of this program's on average (1.0% of their mean size), and 0.04 eV at worst."], "search": "The learned potential PET-MAD relaxed 118 starts, and then 64 changes to the lowest. Some were set aside, as it bonded to a spectator (18 starts); a spectator rose out of contact with the slab (7 starts); it broke up (4 starts). Another learned potential relaxed the lowest again. DFT relaxed 5 of the proposed structures.", "reaction": "2 HCl(g) + SiH4(g) → SiHCl2* + 2.5 H2(g)", "its_energy_eV": {"covered": {"rev-vdW-DF2": -1.34, "r²SCAN+rVV10": -1.32, "optB88-vdW": -1.44, "RPBE": 0.02, "range": "1.46 eV, 142% of their mean size (0.12 eV without RPBE)", "signs": "too near zero to tell"}, "clean": {"rev-vdW-DF2": -2.49, "r²SCAN+rVV10": -2.58, "optB88-vdW": -2.51, "RPBE": -1.56}}, "rise_from_the_clean_face_eV": {"rev-vdW-DF2": 1.14, "r²SCAN+rVV10": 1.26, "optB88-vdW": 1.06, "RPBE": 1.58, "range": "0.52 eV, 41% of their mean size (0.20 eV without RPBE)", "signs": "agree"}, "in_rev-vdW-DF2": {"bonded": "Cl to 1 Nb; Si to 1 Si", "bonded_on_the_clean_face": "Si to 1 Nb and 1 Si; H to 1 Nb", "bonds_to_the_slab_Å": {"Cl1–Nb(s)": [2.77], "Si2–Si(s)": [2.31]}, "own_bonds_Å": {"Cl1–Si2": 2.13, "Si2–H3": 1.49, "Si2–Cl4": 2.06}, "bader_charge_e": -0.31, "bader_charges_e": {"Cl1": -0.72, "Si2": 1.75, "H3": -0.61, "Cl4": -0.73}, "work_function_eV": {"the_layer_alone": 4.99, "with_it": 5.13}, "wavenumbers_cm-1": "28 64 96 123 142 188 283 435 528 681 726 2138", "to_the_nearest_spectators_Å": ["Cl1–Br(l) 3.34", "Cl1–Br(l) 3.43", "H3–Br(l) 3.44"], "structure_Å": "Cl1 0.00 0.00 1.76; Si2 -1.53 -1.48 1.82; H3 -0.79 -2.73 2.12; Cl4 -2.78 -1.06 3.41; Nb(s) 0.13 -0.26 -0.99; Si(s) -2.38 -1.42 -0.33; Br(l) -2.47 2.15 1.09; Br(l) 2.88 -1.82 2.16; Br(l) 0.66 -5.32 0.38"}, "notes_on_the_results": {"doubts": ["SiHCl2*, with the layer, moves an atom of the slab by about 1.23 Å, so it doesn't simply lie on the face as that was cut."]}, "run_times": ["a search for a fragment's layers with the learned potential PET-MAD (109 atoms): 3,248 s on 16 vCPUs (AMD EPYC).", "anneals by molecular dynamics, and relaxations with a learned potential, and not DFT (97 atoms): 101 s on one shared H100.", "relaxations with a learned potential, and not DFT, 2 runs (97 to 101 atoms): 1 to 2 s each on one shared H100.", "rev-vdW-DF2 relaxation of a slab in our DFT code, 9 runs (97 to 101 atoms): 79 to 143 s each on 16 vCPUs (AMD EPYC, Intel Xeon).", "rev-vdW-DF2 single point on a slab in our DFT code, with a search for lower electronic states, 4 runs (97 to 101 atoms): 35 to 697 s each on 16 vCPUs (AMD EPYC, Intel Xeon).", "a search for a fragment's poses with the learned potential PET-MAD (91 atoms): 457 s on 16 vCPUs (AMD EPYC).", "a search for a fragment's poses among spectators with the learned potential PET-MAD (101 atoms): 566 s on 16 vCPUs (Intel Xeon).", "r²SCAN+rVV10 single point on a slab in our DFT code, with a search for lower electronic states, 2 runs (97 to 101 atoms): 182 to 190 s each on 16 vCPUs (AMD EPYC).", "optB88-vdW single point on a slab in our DFT code, with a search for lower electronic states, 2 runs (97 to 101 atoms): 50 to 61 s each on 16 vCPUs (AMD EPYC).", "RPBE single point on a slab in our DFT code, with a search for lower electronic states, 2 runs (97 to 101 atoms): 38 to 42 s each on 16 vCPUs (AMD EPYC).", "rev-vdW-DF2 force constants of an adsorbate by finite differences in our DFT code (101 atoms): 308 s on 16 vCPUs (AMD EPYC)."]}